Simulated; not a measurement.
{"formula": "Ba3MgRu2O9", "space_group": "P6_3/mmc", "property": "surface energy and band edges", "of": {"face": "(0 0 0 1)", "terminations": ["Mg, with 3 O at 1.18 Å beneath it as cut", "3 O, with Ba at 0.10 Å beneath it as cut"]}, "method": {"name": "r²SCAN on a slab", "program": "dft"}, "notes": ["The cut breaks 20.8 Ba–O (2.94 Å) and 10.4 Mg–O (2.08 Å) bonds per nm², for the two new faces together.", "The slab's two sides differ, so its energy and stress are their means, and any pair of numbers is in the order of the terminations.", "The slab is bare and stoichiometric. A learned potential (PET-OMat) chose its cut.", "The remaining notes are on the crystal's structure and ground state.", "r²SCAN can choose the wrong magnetic order, or give one to a crystal that really has none."], "caution": "Some of these results are doubtful; see the notes after them.", "structure": {"cell": {"a": 5.773, "c": 14.167}, "sites": [["Ba", "2b", 0, 0, 0.25], ["Ba", "4f", "1/3", "2/3", 0.0905], ["Mg", "2a", 0, 0, 0], ["Ru", "4f", "1/3", "2/3", 0.6536], ["O", "6h", 0.5165, 0.033, 0.25], ["O", "12k", 0.1717, 0.3434, 0.5833]], "relaxed_in": "r²SCAN", "starting_structure": "a calculated one from the Materials Project", "slab": {"atoms": 60, "thickness_A": 28.3, "surface_cell": {"a": 5.77, "b": 5.77, "gamma": 120.0}}}, "values": {"mean_surface_energy_J_per_m2": null, "ionisation_energy_eV": null, "electron_affinity_eV": null}, "ground_state": {"method": "r²SCAN", "program": "dft", "energy_above_hull_meV_per_atom": 0, "magnetic_order": "antiferromagnetic"}, "notes_on_the_results": {"notes": ["As cut, the slab has an electric field inside, from a polar cut or from charge that passes between its sides, and it wasn't relaxed. Another termination of this face needn't have one. Such a field tilts a slab's levels, and makes its energy depend on its thickness. So its figures are unreliable, and none is given as a value.", "The remaining notes are on the crystal's structure and ground state.", "Without a U, the gap in r²SCAN of a compound with moments on an open d shell can be several times too narrow.", "The ground state leaves out spin–orbit coupling, which is strong on Ru, and can change or remove the moments, and with them the order and any gap."], "on_the_method": {"known_error": "None applies, since it gives no value."}}, "run_times": {"this_property": ["The learned potential PET-OMat, first guess at the structure, which DFT may not use (30 atoms): 9 s on 4 vCPUs (AMD EPYC).", "The learned potential PET-OMat, screening and relaxations of candidate slabs, 5 runs: from 1.9 min (at most 96 atoms, 1 face) to 13 min (at most 200 atoms, 9 faces) on 16 vCPUs (AMD EPYC), summing to 25 min.", "r²SCAN relaxation in a fixed cell, 8 runs (spin-polarised, cell with vacuum): from 71 s (60 atoms, 6 k-points, 7 steps) to 6.2 min (90 atoms, 21 k-points, 5 steps) on 16 vCPUs (AMD EPYC), summing to 30 min.", "r²SCAN relaxation in a fixed cell (150 atoms, 21 k-points, spin-polarised, cell with vacuum, 6 steps): 9.1 min on 32 vCPUs (AMD EPYC).", "r²SCAN single point, 17 runs (spin-polarised): from 44 s (60 atoms, 6 k-points, cell with vacuum) to 8.5 min (90 atoms, 40 k-points, cell with vacuum) on 16 vCPUs (AMD EPYC), summing to 43 min.", "r²SCAN single point (150 atoms, 40 k-points, spin-polarised, cell with vacuum): 14 min on 32 vCPUs (Intel Xeon).", "r²SCAN single point, 2 runs (30 atoms, spin-polarised): 31 s (32 k-points) and 87 s (40 k-points) on 4 vCPUs (AMD EPYC).", "HSE06 single point (30 atoms, 32 k-points, spin-polarised): 71 s on 16 vCPUs (AMD EPYC).", "r²SCAN single point with band energies (30 atoms, 32 k-points, bands at 1 k-point, spin-polarised): 29 s on 4 vCPUs (AMD EPYC).", "r²SCAN single point with band energies, 3 runs (bands at 18 k-points, spin-polarised, cell with vacuum): from 8.0 min (120 atoms, 15 k-points) to 13 min (150 atoms, 10 k-points) on 16 vCPUs (AMD EPYC), summing to 34 min.", "HSE06 single point (90 atoms, 8 k-points, spin-polarised, cell with vacuum): 22 min on 32 vCPUs (Intel Xeon).", "HSE06 single point, 3 runs (spin-polarised, cell with vacuum): from 4.2 min (60 atoms, 6 k-points) to 18 min (90 atoms, 6 k-points) on 16 vCPUs (AMD EPYC), summing to 28 min.", "Together these used 67 vCPU-hours.", "These runs were for 5 cuts of its faces together."]}}